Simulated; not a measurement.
{"formula": "PbMo6Se8", "space_group": "R-3", "property": "optical response and colour of a metal", "method": {"name": "r²SCAN", "program": "dft", "known_error": "In our tests on 21 metals, its reflectance near 633 nm missed the measured one by 4 percentage points in the median, but by 19 to 28 in copper, TiN and AuAl₂, and in an earlier test by 38 in VN."}, "notes": ["The spectrum is that of independent particles, without local fields or spin–orbit coupling. The free electrons' damping isn't calculated, but taken as 0.1 eV. The transitions between bands are smeared by 0.1 eV, and their lifetimes, which would smooth peaks and dips, are left out.", "A reflectance is a flat surface's at normal incidence, and the colour is that of its mirror reflection in daylight. They and ε are means over polarisations. The film is free-standing and has that mean ε, and the sunlight is AM1.5G. The sphere is far smaller than the wavelength, and a value for a range is a mean over photon energy.", "The lowest plasmon is taken as the first energy at which ε₁ rises through zero with an ε₂ under 2, or under 5 if that zero is sharp. The strongest peak of energy loss can lie far higher. Over 8 eV ε₁ often grazes zero, so the plasmon can be many eV wide, and another zero could have counted. Its energy hasn't been tested against measurement."], "structure": {"cell": {"a": 9.652, "c": 12.051}, "sites": [["Pb", "3a", 0, 0, 0], ["Mo", "18f", 0.0134, 0.1655, 0.4083], ["Se", "6c", 0, 0, 0.2434], ["Se", "18f", 0.0052, 0.3716, 0.2508]], "relaxed_in": "r²SCAN", "starting_structure": "a calculated one from the Materials Project"}, "values": {"unscreened_plasma_energy_of_free_electrons_eV": 1.24, "least_unscreened_plasma_energy_over_polarisations_eV": 1.11, "polarisation_of_plasmon_and_onset": "along c", "lowest_plasmon_eV": 19.24, "interband_onset_eV": null, "reflectance_percent": {"450 nm": 43, "550 nm": 41, "633 nm": 41, "650 nm": 41}, "permittivity_at_633_nm": {"ε1": 16, "ε2": 11}, "interband_ε2": {"0.5 eV": 6.9, "0.75 eV": 9.1, "1 eV": 5.0, "1.25 eV": 2.8, "1.5 eV": 6.8, "2 eV": 11, "3 eV": 15, "5 eV": 12}, "colour_CIELAB": {"L*": 70, "a*": 2, "b*": -1, "C*": 3}, "sunlight_absorbed_by_an_opaque_piece_percent": 60, "daylight_through_a_10_nm_film_percent": 31, "width_of_hyperbolic_range_eV": 0.0, "absorption_of_a_small_sphere_in_water_um2_per_um3": {"400 to 700 nm": 7.2, "700 to 1350 nm": 2.0}, "mean_interband_ε2_from_800_to_2500_nm": 5.8}, "ground_state": {"method": "r²SCAN", "program": "dft", "energy_above_hull_meV_per_atom": 1, "magnetic_order": "none"}, "notes_on_the_results": {"notes": ["The free electrons' plasma energy is 1.24 eV (1.1 across c and 1.5 along c). The plasmon is given for light polarised along c, where the crystal conducts best. That polarisation's ε₁ first rises through zero at 0.47 eV, but with an ε₂ of 8.0 that is too damped to count as a plasmon. The lowest zero that is sharp, or has little loss, is the plasmon at 19.24 eV.", "Up to 8 eV, the mean ε₂ of the transitions between bands has a local peak of 19 at 3.6 eV. For light polarised along c, the ε₂ of the transitions between bands is already over 1 at 0.3 eV, the lowest energy that is looked at, so no onset is given. A clear window, in which it stays under 1 just above the plasmon, is looked for only where the plasmon lies under 5 eV.", "At 633 nm, depending on the polarisation, it reflects 40% across c and 43% along c, a contrast of 3 points.", "The absorption of a small sphere of it in water has no strong, clear peak between 0.5 and 5 eV, but rises to 44 μm² per μm³ by 5 eV. The sphere's plasmon needs ε₁ near −3.5 and a small ε₂.", "From 3.78 eV to 4.28 eV, ε₁ is negative for one polarisation and positive for another. But to count as hyperbolic it has to be larger in size than ε₂ in both, and no such range is 0.05 eV wide. Within that stretch it comes nearest at 4.12 eV, where ε is 3.5 + 16i across c and −1.6 + 15i along c.", "The remaining notes are on the crystal's structure and ground state.", "The ground state's Fermi level lies about 0.2 eV below a gap of about 1.0 eV, with 2 holes between them for every 15 atoms."]}, "run_times": {"this_property": ["r²SCAN single point with independent-particle optics (15 atoms, 196 k-points, 122 empty bands, k·p interpolation between the k-points): 76 min on 16 vCPUs (AMD EPYC)."]}}